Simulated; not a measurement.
{"formula": "AgInF6", "space_group": "R-3", "property": "band gap and magnetic moments under pressure", "method": {"name": "r²SCAN, from cells of slightly less and more volume with the shape and atoms relaxed, at 0 K", "program": "dft", "known_error": "In our tests of r²SCAN on nine mostly stiff crystals without moments, the gap's dE/d ln V was on average 1.0 eV from the measured one and its dE/dP 7 meV per GPa, though a soft crystal's error per GPa can be many times that, and those tests say nothing of a magnet's slopes."}, "notes": ["The remaining notes are on the crystal's structure and ground state.", "r²SCAN can choose the wrong magnetic order, or give one to a crystal that really has none."], "caution": "The crystal's structure or ground state is in some doubt; see the notes after the results.", "structure": {"cell": {"a": 5.139, "c": 14.564}, "sites": [["Ag", "3a", 0, 0, 0], ["In", "3b", 0, 0, 0.5], ["F", "18f", 0.0025, 0.3459, 0.7504]], "relaxed_in": "r²SCAN", "starting_structure": "a calculated one from the Alexandria database"}, "values": {"gap_slope_with_pressure_meV_per_GPa": 36.4, "gap_slope_with_log_volume_eV": -1.06, "least_direct_gap_slope_with_log_volume_eV": -1.39, "log_moment_slope_with_log_volume": -0.11, "hydrostatic_bulk_modulus_GPa": 29.0}, "ground_state": {"method": "r²SCAN", "program": "dft", "energy_above_hull_meV_per_atom": 41, "band_gap_eV": 1.36, "magnetic_order": "antiferromagnetic"}, "notes_on_the_results": {"notes": ["With 2% less and more volume (steps of 0.02 in ln V), and the shape and atoms relaxed, in the same magnetic order, the pressure changes by +0.64 and −0.52 GPa, which is a bulk modulus of 29.0 GPa. Each 1% of volume changes a by 0.54% and c by −0.08%.", "The r²SCAN gap changes by +20 meV when squeezed and by −22 meV when stretched, so dE/d ln V is −1.06 eV and dE/dP is 36.4 meV per GPa.", "The least direct gap changes by +27 meV when squeezed and by −29 meV when stretched, so its dE/d ln V is −1.39 eV and its dE/dP is 47.7 meV per GPa.", "The integral of the spin density's size, which is 0.26 μB per atom, changes by +0.22% when squeezed and by −0.24% when stretched, so d ln m/d ln V is −0.11.", "The remaining notes are on the crystal's structure and ground state.", "Without a U, the gap in r²SCAN of a compound with moments on an open d shell can be several times too narrow."]}, "run_times": {"this_property": ["r²SCAN relaxation in a fixed cell, 5 runs (16 atoms, 242 k-points, spin-polarised): from 11 s (1 step) to 19 s (4 steps) on 16 vCPUs (AMD EPYC), summing to 74 s.", "r²SCAN single point with band energies, 3 runs (16 atoms, 242 k-points, bands at 27 k-points, spin-polarised): 9 to 10 s each on 16 vCPUs (AMD EPYC), summing to 29 s.", "Together these used 27 vCPU-minutes."]}}